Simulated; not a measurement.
{"formula": "V4Mo5Cr", "space_group": "P4/mmm", "property": "relaxed structure and formation energy", "method": {"name": "r²SCAN", "program": "dft", "known_error": "On alloys and other crystals with few anions or none in our tests, it missed measured formation enthalpies by 0.05 eV per atom and volumes by 1.5% on average. Its competing phases and elements may have used any of our builds. Put on one zero, their energies agreed within 0.13 meV per atom in nine of ten, but about one magnetic run in fifty ended in another state."}, "notes": ["A learned potential took the relaxation's first steps, and DFT finished it. No distortion of lower symmetry was looked for, except any that an order of spins or orbitals brings, so the crystal may be unstable against one.", "The hull is built from a list of measured and predicted phases of these elements, in the same method. Most of those were relaxed by a learned potential and then loosely by DFT, which in a few left the potential's cell as it was.", "In our tests the cohesive energies of 22 transition metals missed by 0.4 eV per atom on average, and a compound carries its elements' errors in proportion.", "The states at the Fermi level are averaged over about 0.1 eV.", "A label such as V1 counts that element's sites, in the structure's order.", "The formation energy is relative to bcc V, bcc Mo and antiferromagnetic bcc Cr.", "Our list of phases has no other structure of this formula, so none was compared.", "r²SCAN puts the magnetic metals Cr, Fe and Co too low in energy beside many of their compounds, so one that has been made can seem unstable, most of all where that element is among its competing phases. In our tests, the formation energies of CoSb, Co₂P, Zr₂Co, HfCo₂, FeGe, FeSi and Cr₃Si lay about 0.1 to 0.2 eV per atom above measured ones, but those of Pt's alloys with Cr or Fe (CrPt₃, FePt, FePt₃ and Fe₃Pt) lay about as far below."], "structure": {"cell": {"a": 3.045, "c": 15.248}, "sites": [["V", "2g", 0, 0, 0.1005], ["V", "2g", 0, 0, 0.3012], ["Mo", "1c", 0.5, 0.5, 0], ["Mo", "2h", 0.5, 0.5, 0.2017], ["Mo", "2h", 0.5, 0.5, 0.4029], ["Cr", "1b", 0, 0, 0.5]], "relaxed_in": "r²SCAN", "before_relaxation": {"source": "a calculated one from the Alexandria database", "space_group": "P4/mmm", "cell": {"a": 3.062, "c": 15.311}, "sites": [["V", "2g", 0, 0, 0.1005], ["V", "2g", 0, 0, 0.3012], ["Mo", "1c", 0.5, 0.5, 0], ["Mo", "2h", 0.5, 0.5, 0.2016], ["Mo", "2h", 0.5, 0.5, 0.4026], ["Cr", "1b", 0, 0, 0.5]]}}, "values": {"formation_energy_eV_per_atom": -0.078, "energy_above_hull_meV_per_atom": 44, "cohesive_energy_eV_per_atom": 5.11, "band_gap_eV": 0.0, "states_at_fermi_level_per_eV_per_atom": 0.55, "unenhanced_sommerfeld_coefficient_mJ_per_K2_per_mol_of_atoms": 1.29, "density_g_per_cm3": 8.64, "volume_Å3_per_atom": 14.14, "magnetic_order": "none", "dimensions_of_bonding": 3, "is_polar": false, "nearest_neighbours_Å": {"Mo–Cr": 2.61, "V–Mo": 2.63}, "neighbours": {"V1": "8 Mo (4 at 2.64 and 4 at 2.65 Å) and 6 V (4 at 3.05, 1 at 3.06 and 1 at 3.07 Å)", "V2": "8 Mo (4 at 2.63 and 4 at 2.65 Å), 1 Cr at 3.03 Å and 5 V (4 at 3.05 and 1 at 3.06 Å)", "Mo1": "8 V at 2.64 Å and 6 Mo (4 at 3.05 and 2 at 3.08 Å)", "Mo2": "8 V (4 at 2.63 and 4 at 2.65 Å) and 6 Mo (4 at 3.05, 1 at 3.07 and 1 at 3.08 Å)", "Mo3": "4 Cr at 2.61 Å, 4 V at 2.65 Å and 6 Mo (1 at 2.96, 4 at 3.05 and 1 at 3.07 Å)", "Cr": "8 Mo at 2.61 Å, 2 V at 3.03 Å and 4 Cr at 3.05 Å"}, "lowest_mixture_of_other_formulas": [{"formula": "V4Mo5", "space_group": "C2/m", "share_of_atoms": 0.9, "formation_energy_eV_per_atom": -0.135, "structure_is_from": "OQMD"}, {"formula": "Cr", "share_of_atoms": 0.1}], "energy_above_that_mixture_meV_per_atom": 44}, "notes_on_the_results": {"notes": ["The relaxed crystal is itself among the listed phases, one from Alexandria.", "No lower state came from starting with parallel or opposed spins."]}, "run_times": {"relaxation_and_ground_state": ["The learned potential PET-OMat, first guess at the structure, which DFT may not use (10 atoms): 7 s on 4 vCPUs (Intel Xeon).", "r²SCAN single point, 6 runs (10 atoms): from 11 s (256 k-points, light settings) to 22 s (256 k-points, spin-polarised, light settings) on 4 vCPUs (AMD EPYC), summing to 1.8 min.", "r²SCAN single point, 6 runs (spin-polarised, light settings): from 10 s (20 atoms, 128 k-points) to 49 s (40 atoms, 64 k-points) on 16 vCPUs (AMD EPYC), summing to 2.2 min.", "r²SCAN relaxation (10 atoms, 288 k-points, 4 steps): 18 s on 4 vCPUs (AMD EPYC).", "r²SCAN relaxation, 3 runs: from 13 s (10 atoms, 676 k-points, 5 steps) to 52 s (20 atoms, 128 k-points, spin-polarised, 8 steps) on 16 vCPUs (AMD EPYC), summing to 1.9 min.", "r²SCAN single point (10 atoms, 256 k-points, spin-polarised, light settings): 63 s on 4 vCPUs (AMD EPYC).", "r²SCAN single point, 2 runs (20 atoms, 128 k-points, spin-polarised, light settings): 43 s to 2.1 min each on 16 vCPUs (AMD EPYC).", "r²SCAN single point with band energies (10 atoms, 324 k-points, bands at 162 k-points): 9 s on 16 vCPUs (AMD EPYC).", "Together these used 2.1 vCPU-hours."]}}